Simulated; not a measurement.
{"formula": "SrAu2S2", "space_group": "I4_1/amd", "property": "point defect", "of": {"defect": "Au on Sr's site"}, "method": {"name": "DD-RSH-CAM supercell at one k-point, with the atoms held where r²SCAN+rVV10 left them after a search in PBEsol, and corrected for its size", "program": "VASP 6.6.1, with our DFT code for the band gap and the permittivities, and pydefect 0.10.1 for the correction"}, "notes": ["Charges from +1 to −3 were calculated, in a supercell of 50 atoms whose images lie 11.6 Å apart. There, at one mean-value k-point, away from Γ, VASP relaxed 21 defect structures with PBEsol, and then, with r²SCAN+rVV10, the best at each charge that the defect held. A relaxation stops, often at its first step in the second functional, once it is predicted to gain under 4 meV more in the first or 8 meV in the second, and that gain is counted. One that runs out of steps may have up to 50 meV left. The size correction (after Kumagai and Oba) uses a static permittivity of 10.6 to 13.2 by axis.", "VASP then ran DD-RSH-CAM on five of the defect's structures and on the perfect cell, with the atoms held. Those are the states that were stable in r²SCAN or might become so, with any other spin that lay lowest in PBEsol but that neither of the two could hold, and the hybrid hasn't tested any other charge. The valence-band top is the perfect cell's highest level, moved by r²SCAN's step from its k-point to the true top, and the gap of 3.0 eV is DD-RSH-CAM's by our DFT code. These values leave out spin–orbit coupling, which narrows the ground state's gap by 0.19 eV. DD-RSH-CAM's share of exact exchange falls from 100% at short range to 16% at long range, which is the inverse of the crystal's electronic permittivity, and is half way between at 0.4 Å. Where a band edge is made of d levels whose shell isn't full, DD-RSH-CAM's gap can be far too wide: by 1 to 3 eV in the monoxides from MnO to NiO (Liu et al., 2020, J. Phys.: Condens. Matter 32, 015502). In our tests it is 0.7 eV too wide in TiO₂, whose shell is empty, and in LiCoO₂, whose cobalt has no moment, it is 6.5 eV where HSE06 gives 4.2.", "The remaining notes are on the crystal's structure and ground state.", "The gap in r²SCAN+rVV10 is typically 20 to 30% too narrow, by our tests.", "With spin–orbit coupling a gap in r²SCAN+rVV10 is usually too narrow, so it needn't be nearer the real one than the gap without."], "caution": "Some of these results are doubtful; see the notes after them.", "structure": {"origin_choice": 2, "cell": {"a": 6.139, "c": 12.59}, "sites": [["Sr", "4a", 0, 0.75, 0.125], ["Au", "8d", 0, 0, 0.5], ["S", "8e", 0, 0.25, 0.1123]], "relaxed_in": "r²SCAN+rVV10", "starting_structure": "a calculated one, made by putting other elements into a structure from the Materials Project or the Crystallography Open Database and relaxing it with the learned potential PET-OMat"}, "values": {"host_band_gap_eV": 2.96, "stable_charges": [1, -1], "transition_levels": [{"charges": "+1/-1", "above_valence_band_eV": 0.92, "below_conduction_band_eV": 2.04}]}, "ground_state": {"method": "r²SCAN+rVV10", "program": "our DFT code", "energy_above_hull_meV_per_atom": 6, "magnetic_order": "none"}, "notes_on_the_results": {"notes": ["As the Fermi level rises through the gap, the defect's charge goes from +1 to −1. (+1/−1) lies 0.92 eV above the valence-band top and 2.04 eV below the conduction-band bottom. It takes more than one electron at once (negative U), and there the charge 0 lies 0.29 eV higher.", "Counting from the valence-band top, the study from r²SCAN+rVV10's energies, in HSE06's gap of 2.4 eV, has (+1/−1) at 0.59 eV; (−1/−2) at 2.38 eV. That puts (+1/−1) 1.83 eV and (−1/−2) 0.04 eV below HSE06's conduction-band bottom.", "At a charge of −1, it has 2 S at 2.32 Å, where Sr had 6 S at 2.99 to 3.07 Å (of which 4 S are now 4.07 to 5.33 Å away), and lies 2.5 Å off the site, and 2 Au atoms have moved 1.2 Å off their sites. At a charge of +1, it has 4 S at 2.42 Å, where Sr had 6 S at 2.99 to 3.07 Å (of which 2 S are now 3.41 Å away).", "At a charge of −3 at least one starting structure didn't settle, or rearranged the whole cell, and is left out. Where Au has a partly filled d or f shell, its levels are less sure, since its structures and spins come from semilocal functionals, and a hybrid too can misplace such a shell.", "At a charge of −1 it has moved so far that it is really an interstitial beside a vacancy. Only the nearest neighbours are listed, so longer bonds may be left out."], "on_the_method": {"known_error": "This sort of defect wasn't checked systematically, but donors' levels deeper than 0.1 eV were 0.4 eV from measured ones on average, and anion vacancies' 0.2 eV."}}, "run_times": {"this_property": ["Our DFT code, r²SCAN DFPT permittivity and Born charges with their ground state (10 atoms, 75 k-points, further k-points of its own for the field's response): 30 s on 16 vCPUs (AMD EPYC).", "Our DFT code, RPA@r²SCAN dielectric matrix at one q-point with its ground state (10 atoms, 4 k-points, 990 empty bands, 150 eV screening cutoff): 51 s on 16 vCPUs (Intel Xeon).", "Our DFT code, DD-RSH-CAM single point (10 atoms, 75 k-points): 46 s on 16 vCPUs (Intel Xeon).", "Our DFT code, DD-RSH-CAM's screened stand-in single point with band energies (10 atoms, 75 k-points, bands at 2 k-points): 79 s on 16 vCPUs (Intel Xeon).", "Our DFT code, r²SCAN single point, 2 runs (10 atoms): 11 s (36 k-points) and 11 s (144 k-points) on 4 vCPUs (AMD EPYC).", "Our DFT code, r²SCAN single point with band energies, 2 runs (10 atoms, 36 k-points): 9 s (bands at 19 k-points) and 16 s (bands at 49 k-points) on 4 vCPUs (AMD EPYC).", "Our DFT code, HSE06 single point with band energies (10 atoms, 75 k-points, bands at 2 k-points): 58 s on 16 vCPUs (AMD EPYC).", "Our DFT code, r²SCAN single point with band energies (10 atoms, 75 k-points, bands at 4 k-points): 7 s on 4 vCPUs (AMD EPYC).", "Our DFT code, r²SCAN DFPT Γ-point phonons, permittivity and Born charges with their ground state (10 atoms, 75 k-points, further k-points of its own for the field's response): 44 s on 16 vCPUs (AMD EPYC).", "pydefect, finite-size charge corrections, 25 runs: 2 to 5 s each on 4 vCPUs, summing to 60 s.", "Its runs, timed or not, include those on the perfect crystal, and the semilocal search for the defect's structures."]}}